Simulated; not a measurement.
{"formula": "TaRuAs", "space_group": "F-43m", "property": "Seebeck coefficient against doping and temperature", "of": {"carriers": "electrons"}, "method": {"name": "Boltzmann equation at a constant relaxation time, on r²SCAN's bands with spin–orbit coupling", "program": "The DFT code and BoltzTraP2 26.3.1", "known_error": "In our tests on 18 doped crystals with gaps under 1 eV in r²SCAN, it missed 76 measured coefficients by 24 μV/K in the median, and nine in ten by under 100."}, "notes": ["BoltzTraP2 interpolated the bands from 153 k-points that symmetry leaves distinct, and misses further points near the edges by about 1 meV.", "Each mass is that of one parabolic band with as many electrons and the same conductivity or Seebeck coefficient. Those are of the electrons alone, and count the undoped crystal's own among them.", "While one sign of carrier conducts, the coefficient depends on how the relaxation time changes with energy, and not on its length. The second set of values has scattering in proportion to the density of states, which in doped crystals missed measurements by more, nearly always falling short, and sometimes had the wrong sign.", "Doping only moves the Fermi level in the static crystal's bands, which is crude at 10²¹ per cm³. Phonon drag and polarons are left out, and whether the crystal can be so doped or so heated isn't calculated."], "caution": "Some of these results are doubtful; see the notes after them.", "structure": {"cell": {"a": 5.934}, "sites": [["Ta", "4a", 0, 0, 0], ["Ru", "4c", 0.25, 0.25, 0.25], ["As", "4b", 0.5, 0.5, 0.5]], "relaxed_in": "r²SCAN", "starting_structure": "a calculated one from the Alexandria database"}, "values": {"net_doping_per_cm3": [1e+18, 1e+19, 1e+20, 1e+21], "seebeck_coefficient_microvolt_per_K": {"300 K": [-453, -261, -103, -51], "600 K": [-559, -364, -185, -93], "900 K": [-403, -436, -256, -128]}, "seebeck_coefficient_with_scattering_by_density_of_states_microvolt_per_K": {"300 K": [-392, -203, -62, -3], "600 K": [-487, -292, -115, -9], "900 K": [-466, -347, -161, -28]}, "conductivity_over_relaxation_time_1e18_per_ohm_m_s": {"300 K": [0.084, 0.84, 8.0, 64], "600 K": [0.079, 0.79, 7.6, 62], "900 K": [0.12, 0.73, 7.0, 59]}, "undoped_seebeck_coefficient_microvolt_per_K": {"600 K": -253, "900 K": -168}, "undoped_seebeck_coefficient_with_scattering_by_density_of_states_microvolt_per_K": {"600 K": -629, "900 K": -428}, "undoped_conductivity_over_relaxation_time_1e18_per_ohm_m_s": {"600 K": 0.0029, "900 K": 0.091}, "undoped_carriers_of_each_sign_per_cm3": {"600 K": 2.4e+16, "900 K": 8.3e+17}, "fermi_level_above_the_conduction_band_bottom_eV": {"300 K": [-0.07, 0.0, 0.1, 0.34], "600 K": [-0.2, -0.08, 0.07, 0.32], "900 K": [-0.33, -0.18, 0.02, 0.29]}, "conductivity_mass_in_electron_masses": {"300 K": [0.33, 0.34, 0.35, 0.44], "600 K": [0.36, 0.36, 0.37, 0.45], "900 K": [0.39, 0.39, 0.4, 0.48]}, "seebeck_mass_in_electron_masses": {"300 K": [0.73, 0.74, 0.8, 1.7], "600 K": [0.84, 0.84, 0.91, 1.6], "900 K": [1.0, 1.0, 1.1, 1.6]}, "highest_power_factor_over_relaxation_time_1e10_W_per_m_K2_s": {"300 K": 17, "600 K": 54, "900 K": 97}, "doping_at_that_power_factor_per_cm3": {"300 K": 1e+21, "600 K": 1e+21, "900 K": 1e+21}, "seebeck_coefficient_at_that_power_factor_microvolt_per_K": {"300 K": -51, "600 K": -93, "900 K": -128}, "with_a_coefficient_of_at_least_100_microvolt_per_K": {"highest_power_factor_over_relaxation_time_1e10_W_per_m_K2_s": {"300 K": 8.6, "600 K": 48}, "doping_at_that_power_factor_per_cm3": {"300 K": 7e+19, "600 K": 7e+20}, "seebeck_coefficient_at_that_power_factor_microvolt_per_K": {"300 K": -120, "600 K": -101}}, "gap_of_these_bands_eV": 0.86}, "ground_state": {"method": "r²SCAN", "program": "dft", "energy_above_hull_meV_per_atom": 0, "magnetic_order": "none"}, "notes_on_the_results": {"notes": ["The undoped crystal's own electrons and holes change the coefficient by 10 μV/K or more up to 10¹⁸ per cm³ at 900 K, and the second set's often at heavier doping and lower temperature too. Those values hang on the gap, and on giving electrons and holes the same relaxation time. r²SCAN usually makes a gap too narrow. HSE06 gives these bands a gap of 1.32 eV.", "The bands have a gap of 0.86 eV, against a gap of 0.88 eV without spin–orbit coupling.", "Within 0.3 eV of their bottom, the conduction bands have minima at X (3 valleys), at Γ (one valley, 0.05 eV higher) and at a point near k = (0.62, 0.6, 0) (12 valleys, in one spin–orbit branch, 0.28 eV higher). Here k is in the reciprocal axes of the conventional cell. Valleys with a barrier of under 15 meV between them count as one. Where the coupling parts the spins, a valley that is named for a point may lie beside it.", "The undoped values hang on the gap, and the coefficient above all on the assumption that electrons and holes have the same relaxation time. At 600 K they hold only for a perfect crystal, since a real one's defects can outnumber so few carriers. At 300 K the gap is too wide for the sums to give them.", "The highest power factor is sought among the dopings of 10¹⁷ to 10²¹ per cm³ that give the coefficient the carriers' own sign, and leave the Fermi level within 0.5 eV of the gap. At 300, 600 and 900 K it is still rising at one of those limits. At 300 and 600 K its coefficient is under 100 μV/K in size, so the carriers' own conduction of heat would leave a poor thermoelectric.", "The remaining notes are on the crystal's structure and ground state.", "At its size, the gap in r²SCAN is typically 20 to 40% too narrow, by our tests, and can be under half the real one."]}, "run_times": {"this_property": ["r²SCAN+SOC single point with band energies, 3 runs (3 atoms, 7×7×7 k-mesh): from 11 s (bands at 35 k-points) to 24 s (bands at 113 k-points) on 4 vCPUs (Intel Xeon), summing to 50 s.", "BoltzTraP2, band interpolation and Boltzmann transport (3 atoms, 10 bands, 153 irreducible k-points): 10 s on 4 vCPUs (AMD EPYC).", "BoltzTraP2, band interpolation and search for valleys (3 atoms, 10 bands, 153 irreducible k-points): 6 s on 4 vCPUs (AMD EPYC).", "Together these used 4.4 vCPU-minutes."]}}